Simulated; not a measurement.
{"formula": "Na(CH4ON2)Cl·H2O", "space_group": "C2", "property": "Bader charges", "method": {"name": "r²SCAN+rVV10, with Bader's analysis of the density", "program": "our DFT code", "known_error": "In our tests on over 100 crystals, our DFT code's and VASP's mean charges of an element differed by 0.01 e in the median, and by about 0.3 e at most, in perchlorates, where our DFT code's match a calculation with all the electrons."}, "notes": ["Sites are numbered by element in the order of the structure's list, and are given only where an element's atoms differ by 0.05 e or more.", "A Bader charge is not an oxidation state: in a salt it's usually smaller, and in an alloy it also counts how the atoms share the space.", "Our own script averages the atoms' charges, and gives any maximum of the density on a bond between two like atoms of a non-metal or metalloid to those atoms.", "The remaining notes are on the crystal's structure and ground state.", "The gap in r²SCAN+rVV10 is typically 20 to 30% too narrow, by our tests."], "values": {"mean_charges_e": {"Na": 0.89, "C": 2.04, "O": -1.3, "N": -1.32, "H": 0.51, "Cl": -0.79}, "charges_of_unlike_sites_e": {"O1": -1.28, "O2": -1.26, "O3": -1.32, "H1": 0.62, "H2": 0.6, "H3": 0.47, "H4": 0.47, "H5": 0.47, "H6": 0.46}, "mean_basin_volumes_Å3": {"Na": 8.5, "C": 4.2, "O": 18.6, "N": 17.9, "H": 2.9, "Cl": 34.4}}, "structure": {"cell": {"a": 18.275, "b": 5.074, "c": 6.353, "beta": 109.27}, "sites": [["Na", "4c", 0, 0, 0.2379], ["C", "4c", 0.1622, 0.7943, 0.1704], ["O", "2a", 0, 0.3517, 0], ["O", "2b", 0, 0.6836, 0.5], ["O", "4c", 0.0895, 0.8001, 0.0839], ["N", "4c", 0.1976, 0.6233, 0.3338], ["N", "4c", 0.2073, 0.963, 0.105], ["H", "4c", 0.0433, 0.4763, 0.0413], ["H", "4c", 0.0441, 0.563, 0.5461], ["H", "4c", 0.165, 0.4971, 0.389], ["H", "4c", 0.1823, 0.0683, 0.9642], ["H", "4c", 0.2559, 0.6006, 0.3861], ["H", "4c", 0.2343, 0.4527, 0.8289], ["Cl", "4c", 0.117, 0.2161, 0.6066]], "relaxed_in": "r²SCAN+rVV10", "starting_structure": "a measured one from the Crystallography Open Database"}, "ground_state": {"method": "r²SCAN+rVV10", "program": "our DFT code", "energy_above_hull_meV_per_atom": 20, "magnetic_order": "none"}, "notes_on_the_results": {"notes": ["The remaining notes are on the crystal's structure and ground state.", "Its volume ends 6% smaller than in the measured structure from which it began. The calculation leaves out thermal and zero-point expansion."]}, "run_times": {"this_property": ["Our DFT code, r²SCAN+rVV10 single point with Bader charges (26 atoms, 144 k-points): 18 s on 16 vCPUs (AMD EPYC)."]}}